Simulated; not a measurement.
{"material": "amorphous Si₀.₈Al₀.₂O₁.₉ on monolayer WSe₂", "family": "amorphous insulators on monolayer channels", "design": {"channel": "WSe2", "host": "Si", "guest": "Al", "share": 0.2, "nitrogen": 0}, "what": "one periodic stack of amorphous Si₀.₈Al₀.₂O₁.₉ and monolayer WSe₂, with two interfaces", "formula": "Al10W12H8O99Se24Si40", "method": "A stack is periodic, with one perfect trigonal prismatic sheet of 12 formula units between the two faces of a film of the insulator. The film was melted and quenched alone by the learned potential PET-MAD, with every mass set to 25 u, and four hydrogens on each face, which extra anions balance (two H₂O in an oxide). Restraints kept it within 21 Å, the anions apart, and each hydrogen on an anion near its face. That potential, with D3's dispersion, laid the sheet on the film and set the stack's height. Then r²SCAN+rVV10 relaxed its atoms for up to about eight steps at Γ, and r²SCAN at one other k-point lined up the sheet and the film's middle by the potentials at their atoms. The insulator's edges are medians over 6 cells of the glass alone, which PET-MAD quenched and r²SCAN relaxed. They are from PBE0 with 1/ε∞ of exact exchange, in one snapshot of PET-MAD's zero-point and 300 K vibrations. The sheet is cut from the 2H crystal, as r²SCAN+rVV10 relaxes that. Its edges are the free sheet's in HSE06, each moved as spin–orbit coupling moves r²SCAN's. The code is our DFT code, but for the crystal, the spin–orbit shifts and the glass's ε∞, which are VASP's.", "check_against_measurements": {"summary": "This method failed its check, against 20 barriers for holes by photoemission on MoS₂ and WS₂ of one or more layers. A change of insulator was 1.31 eV off (root mean square), where 0.5 was allowed and predicting no change gives 1.28. The values were 1.0 eV off, and the worst, one each of TiO₂ and ZnO, 2.5 eV. Three changes of channel on silica were 0.95 eV off, against 0.57. Six conduction edges by internal photoemission were from 0.4 eV too low to 1.4 eV too high. These figures are from before hydrogen was tethered to the anions in the melt. The channel's gap, which the barrier for electrons subtracts, is unchecked, as are the density, the permittivity and the bonds.", "properties": {}}, "caveats": ["The barriers rest on the dipoles of the film's faces, which the potential and the assumed amount of hydrogen set, and the standard errors leave that out. The potential feels no long-range field, and nothing keeps a film unpolarised. So a stack's barriers are for the film's middle, between faces whose own can differ by 2 eV. An insulator that is grown on a sheet may meet it quite differently, and its screening of the sheet's gap isn't included.", "A stack has a gap if r²SCAN gives it over 0.3 eV at its one k-point. The others are averaged in, and the mean is unsound if they are the majority.", "By our own rule, a cell is partly crystallised if its cations' strongest Bragg peak is over half a perfect crystal's. Glassy ones have 0.15 to 0.4 of it, and some lie between.", "The hybrid's gaps of these glasses can miss those of real films by about 2 eV either way. Silica's is 9.9 eV against a measured 8.9 (Afanas'ev and Stesmans, 2000).", "The quick quench leaves defects in some films, such as molecules of water, or silicon with under four anions."], "against_photoemission": "This very pair wasn't compared. In the check's SiO₂ on multilayer WSe₂, the insulator's conduction edge over the channel's valence edge is 0.41 eV below one group's measured value. This design may miss by another amount.", "this_stack": {"electron_barrier_ev": 1.842, "hole_barrier_ev": 5.372, "r2scan_gap_at_one_k_point_ev": 2.21}, "mean_of_all_stacks": {"electron_barrier_ev": 1.92, "hole_barrier_ev": 5.294, "percent_with_a_gap": 100.0}, "partly_crystallised": false, "strongest_bragg_peak_of_the_cations": 0.211, "closest_pair_across_without_hydrogen": {"atoms": "Se–O", "angstrom": 3.03}, "hydrogens_on_no_anion": 0, "oxygens_with_two_or_more_hydrogens": 0, "silicons_with_under_four_anions": 1, "quench_ps": 13.8, "structure_from_learned_potential": {"lattice_angstrom": [[11.424, 0.0, 0.0], [-5.712, 9.894, 0.0], [0.0, 0.0, 27.886]], "sites_fractional": [["W", 0.1625, 0.6763, 0.0644], ["Se", 0.8299, 0.3437, 0.0038], ["Se", 0.8312, 0.3458, 0.1216], ["W", 0.3302, 0.0104, 0.0646], ["Se", 0.9977, 0.6781, 0.0041], ["Se", 0.9961, 0.677, 0.124], ["W", 0.1645, 0.1779, 0.0641], ["Se", 0.8308, 0.8434, 0.0052], ["Se", 0.8304, 0.8441, 0.1236], ["W", 0.3298, 0.5101, 0.064], ["Se", 0.9971, 0.1765, 0.0043], ["Se", 0.9971, 0.1781, 0.1231], ["W", 0.4964, 0.8436, 0.0644], ["Se", 0.1647, 0.5116, 0.0038], ["Se", 0.1632, 0.51, 0.1235], ["W", 0.4968, 0.3436, 0.064], ["Se", 0.1647, 0.0108, 0.0048], ["Se", 0.1634, 0.011, 0.1241], ["W", 0.6635, 0.6767, 0.0643], ["Se", 0.3305, 0.3439, 0.0042], ["Se", 0.3306, 0.3443, 0.1238], ["W", 0.8301, 0.0105, 0.064], ["Se", 0.4969, 0.6775, 0.0047], ["Se", 0.4966, 0.6767, 0.1238], ["W", 0.6629, 0.1765, 0.0637], ["Se", 0.3292, 0.843, 0.0055], ["Se", 0.3294, 0.843, 0.1242], ["W", 0.8306, 0.512, 0.0634], ["Se", 0.4963, 0.1761, 0.0044], ["Se", 0.4975, 0.1775, 0.1238], ["W", 0.9975, 0.8438, 0.0643], ["Se", 0.663, 0.5105, 0.0042], ["Se", 0.6639, 0.5103, 0.1236], ["W", 0.9984, 0.3449, 0.0632], ["Se", 0.6631, 0.0096, 0.0046], ["Se", 0.6637, 0.0106, 0.1236], ["O", 0.9684, 0.3281, 0.2978], ["O", 0.7898, 0.8186, 0.6457], ["O", 0.9968, 0.41, 0.394], ["Si", 0.8696, 0.1821, 0.2652], ["O", 0.0672, 0.649, 0.422], ["O", 0.0892, 0.4685, 0.6524], ["O", 0.403, 0.8737, 0.54], ["O", 0.7713, 0.9009, 0.4734], ["O", 0.9261, 0.8785, 0.3217], ["O", 0.457, 0.9158, 0.7241], ["Al", 0.1458, 0.562, 0.7139], ["Si", 0.0489, 0.0221, 0.5239], ["O", 0.1457, 0.2682, 0.3221], ["O", 0.8011, 0.4401, 0.608], ["Al", 0.4615, 0.8226, 0.6772], ["O", 0.2485, 0.1899, 0.2384], ["O", 0.6329, 0.2994, 0.676], ["O", 0.8786, 0.6844, 0.2611], ["Si", 0.9389, 0.8467, 0.6546], ["O", 0.1876, 0.1316, 0.5507], ["O", 0.0879, 0.3398, 0.4957], ["Si", 0.8257, 0.0763, 0.7879], ["O", 0.8789, 0.4859, 0.7003], ["O", 0.8378, 0.1493, 0.5108], ["O", 0.4834, 0.5272, 0.3746], ["O", 0.2841, 0.4366, 0.6287], ["Si", 0.3279, 0.2482, 0.5262], ["O", 0.1503, 0.1686, 0.7488], ["Si", 0.1966, 0.2167, 0.3675], ["O", 0.5397, 0.3805, 0.4362], ["Si", 0.1974, 0.2126, 0.8034], ["O", 0.6187, 0.4891, 0.8096], ["O", 0.666, 0.0269, 0.7845], ["Si", 0.945, 0.5143, 0.399], ["O", 0.0459, 0.0945, 0.4737], ["O", 0.4907, 0.7692, 0.7879], ["Al", 0.8263, 0.8783, 0.8711], ["Si", 0.2665, 0.7303, 0.5412], ["O", 0.99, 0.924, 0.9003], ["O", 0.4571, 0.9309, 0.9072], ["Si", 0.5701, 0.2011, 0.5134], ["O", 0.9221, 0.41, 0.5312], ["O", 0.5098, 0.9126, 0.6252], ["O", 0.2255, 0.9126, 0.8806], ["O", 0.298, 0.8577, 0.427], ["O", 0.914, 0.9946, 0.5525], ["O", 0.6969, 0.7236, 0.7682], ["Al", 0.9108, 0.5619, 0.2781], ["Si", 0.478, 0.4148, 0.7803], ["Al", 0.7262, 0.3705, 0.3347], ["O", 0.4422, 0.5291, 0.7621], ["O", 0.6719, 0.7733, 0.3939], ["O", 0.6545, 0.9276, 0.5511], ["Al", 0.0211, 0.2988, 0.3611], ["Si", 0.1054, 0.4699, 0.2705], ["O", 0.3583, 0.304, 0.8138], ["O", 0.6751, 0.6767, 0.3088], ["O", 0.9182, 0.833, 0.415], ["O", 0.5878, 0.1544, 0.4621], ["O", 0.1641, 0.4007, 0.2358], ["O", 0.9698, 0.1316, 0.2477], ["Si", 0.0256, 0.105, 0.7104], ["O", 0.2075, 0.549, 0.314], ["Si", 0.579, 0.675, 0.3516], ["O", 0.8683, 0.6255, 0.7766], ["Si", 0.2223, 0.6961, 0.4356], ["Al", 0.6424, 0.6761, 0.6589], ["O", 0.5957, 0.3952, 0.3431], ["O", 0.6109, 0.9893, 0.3861], ["O", 0.4239, 0.1853, 0.5204], ["O", 0.1645, 0.0736, 0.8319], ["Al", 0.694, 0.486, 0.4616], ["O", 0.4008, 0.3871, 0.5555], ["O", 0.4443, 0.3415, 0.6424], ["O", 0.7403, 0.0821, 0.2969], ["O", 0.4141, 0.9462, 0.8144], ["O", 0.8006, 0.7229, 0.8507], ["O", 0.9364, 0.7407, 0.6928], ["O", 0.1415, 0.7444, 0.5594], ["Si", 0.9586, 0.2909, 0.5306], ["O", 0.7599, 0.3962, 0.2716], ["Si", 0.2461, 0.5525, 0.6292], ["O", 0.8125, 0.4667, 0.4301], ["O", 0.8413, 0.2671, 0.6568], ["Si", 0.5418, 0.9617, 0.5706], ["Si", 0.3936, 0.9861, 0.8677], ["O", 0.8616, 0.0064, 0.8305], ["Si", 0.1376, 0.2555, 0.4641], ["O", 0.8861, 0.1386, 0.3723], ["Si", 0.7912, 0.9898, 0.5205], ["O", 0.884, 0.62, 0.5403], ["Si", 0.7694, 0.7863, 0.4382], ["Si", 0.4964, 0.3944, 0.383], ["Si", 0.7497, 0.6411, 0.8021], ["O", 0.0407, 0.554, 0.2492], ["O", 0.1437, 0.2923, 0.4069], ["O", 0.1291, 0.2921, 0.8263], ["O", 0.6467, 0.542, 0.6882], ["O", 0.4506, 0.146, 0.8749], ["Al", 0.5533, 0.1014, 0.4032], ["O", 0.4772, 0.3245, 0.7361], ["Si", 0.014, 0.7663, 0.5551], ["O", 0.3084, 0.8104, 0.3342], ["O", 0.1252, 0.4404, 0.7538], ["Si", 0.9899, 0.2989, 0.6416], ["O", 0.2744, 0.6263, 0.5793], ["O", 0.0465, 0.4718, 0.8394], ["Si", 0.0492, 0.3639, 0.8023], ["O", 0.1317, 0.8667, 0.3609], ["O", 0.0447, 0.2239, 0.6741], ["Si", 0.8247, 0.4619, 0.5515], ["O", 0.2895, 0.292, 0.4759], ["O", 0.2378, 0.6587, 0.4898], ["O", 0.5358, 0.6001, 0.6109], ["O", 0.0354, 0.9949, 0.6777], ["Si", 0.0142, 0.904, 0.3694], ["O", 0.0017, 0.8259, 0.6056], ["O", 0.897, 0.2402, 0.793], ["O", 0.4731, 0.7151, 0.3291], ["O", 0.1026, 0.0634, 0.3786], ["O", 0.8824, 0.0467, 0.7378], ["Si", 0.5077, 0.9188, 0.7774], ["Si", 0.9444, 0.6339, 0.7268], ["Si", 0.323, 0.679, 0.3437], ["Si", 0.737, 0.0958, 0.3556], ["O", 0.6935, 0.8643, 0.9059], ["Si", 0.4226, 0.4445, 0.6088], ["O", 0.7967, 0.8585, 0.2405], ["Si", 0.8189, 0.7741, 0.2826], ["Al", 0.1437, 0.246, 0.2571], ["O", 0.8927, 0.5256, 0.343], ["O", 0.0422, 0.8791, 0.5147], ["O", 0.2886, 0.6337, 0.3997], ["O", 0.2995, 0.6595, 0.6749], ["Si", 0.1245, 0.9682, 0.8734], ["O", 0.4053, 0.0607, 0.3724], ["Si", 0.7881, 0.3743, 0.6608], ["O", 0.7214, 0.6475, 0.4664], ["O", 0.8046, 0.2262, 0.2214], ["O", 0.6817, 0.3776, 0.519], ["O", 0.0989, 0.6725, 0.7343], ["O", 0.5524, 0.7365, 0.6985], ["O", 0.0023, 0.2797, 0.5853], ["Si", 0.552, 0.38, 0.6853], ["O", 0.3501, 0.2658, 0.3707], ["Si", 0.5455, 0.6899, 0.7557], ["Si", 0.2866, 0.9068, 0.3723], ["O", 0.7002, 0.2231, 0.3631], ["O", 0.5938, 0.1224, 0.5581], ["H", 0.8672, 0.9529, 0.2388], ["H", 0.761, 0.3316, 0.2487], ["H", 0.8587, 0.2696, 0.1933], ["H", 0.3434, 0.2377, 0.2452], ["H", 0.9709, 0.4371, 0.861], ["H", 0.6413, 0.7807, 0.9229], ["H", 0.4366, 0.1989, 0.8509], ["H", 0.5315, 0.9155, 0.8997]]}, "structure_after_r2scan": {"lattice_angstrom": [[11.424, 0.0, 0.0], [-5.712, 9.894, 0.0], [0.0, 0.0, 27.886]], "sites_fractional": [["W", 0.172, 0.6981, 0.0632], ["Se", 0.8399, 0.366, 0.0029], ["Se", 0.841, 0.3675, 0.1211], ["W", 0.3402, 0.0327, 0.063], ["Se", 0.0071, 0.6995, 0.0025], ["Se", 0.0061, 0.6996, 0.123], ["W", 0.1735, 0.1991, 0.0625], ["Se", 0.8401, 0.8654, 0.0035], ["Se", 0.8408, 0.8661, 0.1227], ["W", 0.3396, 0.5323, 0.0628], ["Se", 0.0065, 0.1985, 0.0025], ["Se", 0.0071, 0.1993, 0.1224], ["W", 0.5065, 0.8659, 0.0629], ["Se", 0.1738, 0.5331, 0.0026], ["Se", 0.1732, 0.5319, 0.1229], ["W", 0.5071, 0.3657, 0.0628], ["Se", 0.1745, 0.0329, 0.0026], ["Se", 0.1732, 0.0326, 0.1227], ["W", 0.6732, 0.6989, 0.0631], ["Se", 0.3405, 0.366, 0.0029], ["Se", 0.34, 0.3656, 0.1226], ["W", 0.8398, 0.0324, 0.0627], ["Se", 0.5064, 0.6992, 0.0032], ["Se", 0.5064, 0.699, 0.1229], ["W", 0.6725, 0.198, 0.0627], ["Se", 0.3382, 0.8644, 0.0038], ["Se", 0.3394, 0.8654, 0.123], ["W", 0.8401, 0.5345, 0.0624], ["Se", 0.5066, 0.1986, 0.0028], ["Se", 0.507, 0.1991, 0.1229], ["W", 0.0073, 0.8658, 0.0626], ["Se", 0.6729, 0.5328, 0.0027], ["Se", 0.6734, 0.5326, 0.1229], ["W", 0.0082, 0.3662, 0.0622], ["Se", 0.6733, 0.0322, 0.0029], ["Se", 0.673, 0.0316, 0.1228], ["O", 0.9616, 0.3185, 0.2982], ["O", 0.7907, 0.8166, 0.6455], ["O", 0.989, 0.3961, 0.3946], ["Si", 0.8606, 0.1751, 0.2643], ["O", 0.0635, 0.6354, 0.4239], ["O", 0.0907, 0.4656, 0.6535], ["O", 0.4014, 0.8689, 0.5402], ["O", 0.7675, 0.8942, 0.4752], ["O", 0.9232, 0.879, 0.3233], ["O", 0.462, 0.9184, 0.7248], ["Al", 0.1464, 0.561, 0.7155], ["Si", 0.0455, 0.0164, 0.5243], ["O", 0.1326, 0.2499, 0.3218], ["O", 0.7997, 0.4356, 0.608], ["Al", 0.4622, 0.8231, 0.6781], ["O", 0.233, 0.1688, 0.2394], ["O", 0.6332, 0.2957, 0.6762], ["O", 0.8814, 0.6827, 0.265], ["Si", 0.9397, 0.8443, 0.6545], ["O", 0.1839, 0.1265, 0.551], ["O", 0.0865, 0.3336, 0.4958], ["Si", 0.8271, 0.0681, 0.7879], ["O", 0.8797, 0.4832, 0.6998], ["O", 0.8366, 0.1442, 0.5128], ["O", 0.4826, 0.524, 0.3771], ["O", 0.2913, 0.4397, 0.6321], ["Si", 0.3232, 0.2445, 0.5263], ["O", 0.1421, 0.1589, 0.7518], ["Si", 0.1916, 0.2075, 0.3671], ["O", 0.5344, 0.3718, 0.4368], ["Si", 0.1944, 0.2092, 0.8058], ["O", 0.6146, 0.4829, 0.8063], ["O", 0.6668, 0.0168, 0.7872], ["Si", 0.9402, 0.5027, 0.4002], ["O", 0.0394, 0.0873, 0.4743], ["O", 0.4839, 0.7615, 0.7863], ["Al", 0.8289, 0.8736, 0.8713], ["Si", 0.2657, 0.7247, 0.5417], ["O", 0.989, 0.9096, 0.9001], ["O", 0.4777, 0.9461, 0.9074], ["Si", 0.5667, 0.1968, 0.5138], ["O", 0.9211, 0.4046, 0.5319], ["O", 0.5066, 0.9107, 0.6256], ["O", 0.2418, 0.9257, 0.8842], ["O", 0.292, 0.8472, 0.4278], ["O", 0.9116, 0.9882, 0.5538], ["O", 0.6934, 0.7191, 0.7668], ["Al", 0.9107, 0.5571, 0.2795], ["Si", 0.4733, 0.4099, 0.7776], ["Al", 0.7218, 0.3636, 0.3346], ["O", 0.4385, 0.5247, 0.7591], ["O", 0.6668, 0.7711, 0.3955], ["O", 0.6526, 0.9233, 0.5527], ["Al", 0.0119, 0.2853, 0.3606], ["Si", 0.1014, 0.4595, 0.2715], ["O", 0.3566, 0.3019, 0.8122], ["O", 0.6748, 0.6717, 0.3115], ["O", 0.9131, 0.8263, 0.4161], ["O", 0.5788, 0.1466, 0.4624], ["O", 0.1579, 0.3893, 0.2367], ["O", 0.9579, 0.1215, 0.2467], ["Si", 0.0233, 0.0993, 0.7111], ["O", 0.2034, 0.5349, 0.3158], ["Si", 0.5764, 0.6706, 0.353], ["O", 0.8642, 0.6215, 0.7757], ["Si", 0.2197, 0.6857, 0.4366], ["Al", 0.6425, 0.6739, 0.6577], ["O", 0.5943, 0.3917, 0.3444], ["O", 0.6008, 0.9809, 0.3858], ["O", 0.4234, 0.186, 0.5232], ["O", 0.1682, 0.0791, 0.8379], ["Al", 0.6893, 0.4792, 0.4614], ["O", 0.388, 0.386, 0.554], ["O", 0.4503, 0.3394, 0.6378], ["O", 0.7315, 0.0769, 0.2966], ["O", 0.4147, 0.9417, 0.8156], ["O", 0.7913, 0.7148, 0.8503], ["O", 0.9363, 0.7371, 0.6921], ["O", 0.1401, 0.7391, 0.559], ["Si", 0.9592, 0.2865, 0.5315], ["O", 0.7583, 0.3933, 0.2722], ["Si", 0.2481, 0.5517, 0.6312], ["O", 0.8092, 0.4585, 0.4319], ["O", 0.8425, 0.264, 0.6567], ["Si", 0.5393, 0.958, 0.5709], ["Si", 0.407, 0.9943, 0.8687], ["O", 0.8714, 0.0012, 0.829], ["Si", 0.133, 0.2474, 0.4635], ["O", 0.8757, 0.1264, 0.3727], ["Si", 0.789, 0.9842, 0.522], ["O", 0.8827, 0.6153, 0.5405], ["Si", 0.7644, 0.7804, 0.4391], ["Si", 0.4927, 0.3892, 0.3836], ["Si", 0.7449, 0.636, 0.8013], ["O", 0.0402, 0.5479, 0.2515], ["O", 0.1371, 0.2822, 0.4064], ["O", 0.1303, 0.2938, 0.8279], ["O", 0.6453, 0.5383, 0.6864], ["O", 0.4699, 0.1559, 0.8715], ["Al", 0.5446, 0.0934, 0.4032], ["O", 0.4695, 0.3196, 0.7327], ["Si", 0.013, 0.7617, 0.555], ["O", 0.2996, 0.797, 0.3354], ["O", 0.1237, 0.4372, 0.7542], ["Si", 0.9921, 0.2963, 0.6425], ["O", 0.2743, 0.6234, 0.5809], ["O", 0.0389, 0.4681, 0.8378], ["Si", 0.0468, 0.3598, 0.8027], ["O", 0.1218, 0.8516, 0.362], ["O", 0.0463, 0.2216, 0.6756], ["Si", 0.8233, 0.457, 0.5514], ["O", 0.2844, 0.2808, 0.4747], ["O", 0.2379, 0.6506, 0.4909], ["O", 0.5398, 0.599, 0.6085], ["O", 0.0368, 0.9927, 0.6773], ["Si", 0.0102, 0.897, 0.3707], ["O", 0.0023, 0.8225, 0.6054], ["O", 0.8983, 0.232, 0.7919], ["O", 0.4689, 0.707, 0.3296], ["O", 0.1062, 0.055, 0.3816], ["O", 0.8766, 0.0375, 0.7362], ["Si", 0.5077, 0.915, 0.7786], ["Si", 0.9429, 0.6306, 0.7268], ["Si", 0.3178, 0.6675, 0.3445], ["Si", 0.7277, 0.087, 0.3554], ["O", 0.6963, 0.8703, 0.9031], ["Si", 0.4238, 0.4444, 0.6073], ["O", 0.7891, 0.8486, 0.2422], ["Si", 0.8175, 0.7701, 0.2845], ["Al", 0.1329, 0.2314, 0.256], ["O", 0.8889, 0.5167, 0.3446], ["O", 0.0396, 0.8739, 0.5145], ["O", 0.2869, 0.6241, 0.4009], ["O", 0.2989, 0.66, 0.6764], ["Si", 0.1314, 0.9694, 0.8777], ["O", 0.3947, 0.0495, 0.3729], ["Si", 0.7883, 0.3704, 0.6608], ["O", 0.7154, 0.6402, 0.4667], ["O", 0.798, 0.2241, 0.2215], ["O", 0.6799, 0.3722, 0.5193], ["O", 0.0975, 0.6704, 0.7349], ["O", 0.5515, 0.7336, 0.697], ["O", 0.0063, 0.2778, 0.5861], ["Si", 0.5509, 0.3761, 0.6832], ["O", 0.3466, 0.264, 0.3693], ["Si", 0.5423, 0.6855, 0.7542], ["Si", 0.2779, 0.8946, 0.373], ["O", 0.6919, 0.2152, 0.3636], ["O", 0.5916, 0.1183, 0.5582], ["H", 0.8583, 0.9426, 0.2378], ["H", 0.7554, 0.3294, 0.2481], ["H", 0.85, 0.2644, 0.1926], ["H", 0.3293, 0.2182, 0.237], ["H", 0.9756, 0.4358, 0.8639], ["H", 0.641, 0.7916, 0.9223], ["H", 0.441, 0.2034, 0.8504], ["H", 0.5533, 0.9318, 0.9004]]}, "definitions": "The barrier for holes is the channel's valence edge less the insulator's, and that for electrons is the insulator's conduction edge less the channel's. By our own rule, the glass's valence edge passes over one filled level for every 20 anions, which in oxides usually puts it 0.2 to 0.7 eV under the highest, and with nitrogen can put it further. Its conduction edge passes over up to as many empty levels that are spread over fewer than ten atoms.", "run_times": ["r²SCAN and HSE06 on the channel in our DFT code, 2 runs (3 to 12 atoms): 24 to 45 s each on 16 vCPUs (AMD EPYC, Intel Xeon).", "melt, quench and vibrations of the glass with PET-MAD, 6 runs (116 atoms): 2,184 to 2,346 s each on 4 vCPUs (AMD EPYC).", "r²SCAN relaxation of the glass in our DFT code, 6 runs (116 atoms): 107 to 225 s each on 16 vCPUs (AMD EPYC, Intel Xeon).", "levels of the glass in our DFT code, once with HSE06 and twice with dielectric-dependent PBE0, 6 runs (116 atoms): 189 to 423 s each on 16 vCPUs (AMD EPYC).", "melt and quench of the film with PET-MAD, 16 runs (157 atoms): 2,177 to 3,056 s each on 4 vCPUs (AMD EPYC).", "relaxation of the sheet on the film with PET-MAD and D3, 16 runs (193 atoms): 423 to 910 s each on 4 vCPUs (AMD EPYC).", "r²SCAN+rVV10 relaxation of the stack in our DFT code, 16 runs (193 atoms): 66 to 148 s each on 16 vCPUs (AMD EPYC, Intel Xeon)."]}